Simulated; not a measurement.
{"formula": "RhGa3", "space_group": "P4_2/mnm", "property": "relaxed structure and ground state", "method": {"name": "AM05", "program": "VASP 6.6.1", "in_general": "The crystal is relaxed with density functional theory in VASP, a plane-wave PAW code, using AM05, a GGA functional, with spin. DFT starts from a learned potential's guess (PET-MAD or PET-OMat) where that lies near the starting structure, and from the starting structure too where the guess goes far. A few collinear magnetic orders are tried wherever a moment survives, and the relaxation keeps the starting symmetry unless such an order lowers it. All this is at 0 K, for perfectly ordered crystals, without zero-point energy, spin–orbit coupling, a Hubbard U or long-range dispersion forces. VASP gives the energies, forces and stresses, and our own optimiser moves the atoms and the cell, with the stress corrected for the finite cutoff."}, "values": {"volume_Å3_per_atom": 17.04, "density_g_per_cm3": 7.6, "formation_energy_eV_per_atom": -0.438, "band_gap_eV": 0.0, "magnetic_order": "none"}, "structure": {"cell": {"a": 6.46, "c": 6.535}, "sites": [["Rh", "4f", 0.1574, 0.1574, 0], ["Ga", "4c", 0, 0.5, 0], ["Ga", "8j", 0.354, 0.354, 0.2506]], "relaxed_in": "AM05", "starting_structure": "a calculated one from the Materials Project", "before_relaxation": {"space_group": "P4_2/mnm", "cell": {"a": 6.484, "c": 6.594}, "sites": [["Rh", "4f", 0.1601, 0.1601, 0], ["Ga", "4c", 0, 0.5, 0], ["Ga", "8j", 0.3571, 0.3571, 0.2493]]}}, "notes_on_the_results": {"notes": ["Relaxed RhGa₃: space group P4_2/mnm, 16 atoms in the primitive cell, 17.04 Å³ per atom, 7.60 g/cm³", "Neighbours: Rh has 8 Ga (2 at 2.43, 2 at 2.44 and 4 at 2.55 Å) and 1 Rh at 2.88 Å. Ga1 has 2 Rh at 2.44 Å (180° apart) and 8 Ga (4 at 2.96 and 4 at 2.97 Å). Ga2 has 3 Rh (1 at 2.43 and 2 at 2.55 Å) and 5 Ga (1 at 2.67, 2 at 2.96 and 2 at 2.97 Å).", "Formation energy: −0.438 eV per atom, from fcc Rh (space group Fm-3m) and α-Ga (space group Cmce).", "Magnetism: no moments survive from a start with parallel spins.", "Band gap (AM05): none, as the valence and conduction bands overlap, by at least 0.65 eV. The density of states at the Fermi level, averaged over about 0.1 eV, is 0.19 per eV per atom."]}, "run_times": {"this_calculation": ["VASP, AM05 single point, 2 runs (16 atoms): 40 s (3×3×3 k-mesh, spin-polarised, light settings) and 65 s (180 k-points) on 32 vCPUs.", "The learned potential PET-OMat, finite-difference Hessian to precondition DFT's relaxation (16 atoms): 10 s on 4 vCPUs (Intel Xeon).", "VASP, AM05 relaxation (16 atoms, 5×5×5 k-mesh, 5 steps): 3.9 min on 32 vCPUs (AMD EPYC).", "VASP, AM05 single point with band energies (16 atoms, 180 k-points, bands at 275 k-points): 6.2 min on 32 vCPUs (AMD EPYC).", "Together these used 6.3 vCPU-hours."]}}